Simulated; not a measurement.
{"guest": "B", "face": "NbSi₂(10-12)", "about": "B on the face and between the atoms under it. That bears on whether it gathers at the face of a growing film of NbSi2, or is buried in it. The face was cut from the crystal with a = 4.81, c = 6.61 Å, with Si outermost.", "coverage": "1 B atom in the cell, or 1.0 on each nm²", "method": "Plane-wave PAW DFT in VASP 6.6.1, with its usual datasets at 450 eV. rev-vdW-DF2 made the structures, from the proposals of the learned potential PET-MAD. RPBE, BEEF-vdW and r²SCAN+rVV10 are single points on those, with all lengths scaled to each one's own lattice. The face is an ideal one, in a small cell with no other defect, and energies are electronic unless they say otherwise. The slab is Nb24Si52, 10.2 Å thick with its lowest 24 atoms held, in a cell of 1.02 nm² by 23.9 Å. Its k-mesh is 2×2 shifted for structures and 4×3 shifted for energies, which are extrapolated from a Gaussian smearing of 0.2 eV, and have a dipole correction. The slab's runs have no spin, and each state was tested for a magnet from one start in rev-vdW-DF2. As the clean slab relaxed, an atom moved by 0.39 Å from the ideal cut. Against rev-vdW-DF2's, lengths are +0.5% in RPBE, +0.0% in BEEF-vdW, -0.4% in r²SCAN+rVV10. A depth is measured from the surface that a ball of radius 4 Å traces as it rolls over the film's nuclei. An atom is on the face where that is negative, shallow down to 2.15 Å, and deep from there to 4.3 Å.", "search": "PET-MAD relaxed 224 starts of the atom, on the face and under it, and found 29 minima that leave the other atoms on their sites. DFT relaxed the lowest few of each zone, and also started in up to three shallow holes where PET-MAD has no minimum. A zone's state is the lowest that ended there. Any structure in which whole planes of the film had slid was set aside, even if lower, since these values are for the unfaulted film. PET-MAD then tried 96 bands between near minima, and 48 pushes of the atom. A top is the highest saddle that DFT converged on the lowest route that was found between two states, and was followed down on both sides. A route may begin at any site on the face whose depth is less than −0.8 Å, since moves along the face are taken to be easier. A lower state or route may exist, and a hop this near the face needn't have the bulk's barrier.", "known_errors": ["Our check against measurements, mostly quoted ones, had only lone atoms in pure metals, with no halogen and only two on a lattice site. It added the interstitials' zero-point energies. For the deepest H's energy against the enthalpy of solution in the bulk, in 14 cases (H), rev-vdW-DF2 was off by a mean 0.11 eV (24% of their mean size), and by 21% in the changes between them, which met our mark. The first figure is 42% in RPBE, 52% in BEEF-vdW and 23% in r²SCAN+rVV10. For the face's state against the deepest, beside the enthalpy of segregation, in 15 cases (C, S, Si and H), rev-vdW-DF2 was off by a mean 0.29 eV (23% of their mean size), and by 56% in the changes between them, which missed our mark. The first figure is 25% in RPBE, 25% in BEEF-vdW and 30% in r²SCAN+rVV10. Those on a lattice site were off by 0.70 eV (50%) and 0.75 eV (79%), against measurements that we had marked beforehand as weak.", "For the barriers against measured ones, most of which are of diffusion in the bulk and were set beside the inner hop's, in 15 cases (C, H, N and O), rev-vdW-DF2 was off by a mean 0.24 eV (18% of their mean size), and by 34% in the changes between them, which missed our mark. The first figure is 17% in RPBE, 19% in BEEF-vdW and 19% in r²SCAN+rVV10.", "In random samples, the differences between a case's states and tops moved by a mean 0.01 eV (1% of their mean size) and at most 0.10 eV, in 174 cases, with two more k-points each way in rev-vdW-DF2. Lone atoms' formation energies then moved by a mean 0.01 eV (1% of their mean size) and at most 0.14 eV, in 171 cases. The Bader charges' grid wasn't tested.", "Our DFT code, a second code with its own datasets, differed on the energies between states and tops by a mean 0.02 eV (1% of their mean size) and at most 0.14 eV, in 122 cases, and in r²SCAN+rVV10 by a mean 0.02 eV (1% of their mean size) and at most 0.15 eV, in 122 cases. It didn't repeat the formation energies.", "On lattice sites, a larger slab moved those differences in rev-vdW-DF2 by a mean 0.11 eV (13% of their mean size) and at most 0.53 eV, in 18 cases, and the formation energies by a mean 0.09 eV (5% of their mean size) and at most 0.59 eV, in 20 cases.", "Between the atoms, a larger slab moved those differences in rev-vdW-DF2 by a mean 0.08 eV (4% of their mean size) and at most 0.37 eV, in 9 cases, and the formation energies by a mean 0.05 eV (4% of their mean size) and at most 0.20 eV, in 9 cases.", "With three times the starts, on the same potential, 1 of 119 states and 1 of 15 tops were new or over 0.05 eV lower."], "states": {"on the face": {"formation_energy_eV": {"from": "BH3 less 3/2 H2, in the gas", "rev-vdW-DF2": -1.18, "RPBE": -0.92, "BEEF-vdW": -1.01, "r²SCAN+rVV10": -1.16, "range": "0.26 eV, 24% of their mean size", "signs": "agree"}, "in_rev-vdW-DF2": {"depth_Å": -0.55, "height_over_the_clean_face's_outermost_atoms_Å": -0.29, "nearest_neighbours_Å": {"Si": [1.99, 2.0, 2.02], "Nb": [2.43]}, "bader_charge_e": -1.61, "largest_move_of_a_film_atom_Å": 0.37, "strain_energy_of_the_film_without_its_guests_on_the_structures_mesh_eV": 0.88, "wavenumbers_cm-1": "374 550 642", "it_and_its_neighbours_Å": "B 0.00 0.00 -0.29; Si -0.03 0.29 -2.25; Si 0.09 -2.00 -0.26; Si 1.37 1.41 0.17; Nb -1.12 2.11 -0.74"}}, "shallow": {"formation_energy_eV": {"from": "BH3 less 3/2 H2, in the gas", "rev-vdW-DF2": -0.97, "RPBE": -0.72, "BEEF-vdW": -0.83, "r²SCAN+rVV10": -0.97, "range": "0.25 eV, 29% of their mean size", "signs": "agree"}, "energy_over_that_on_the_face_eV": {"rev-vdW-DF2": 0.21, "RPBE": 0.2, "BEEF-vdW": 0.18, "r²SCAN+rVV10": 0.19, "range": "0.03 eV, 15% of their mean size", "signs": "agree"}, "in_rev-vdW-DF2": {"depth_Å": 0.2, "height_over_the_clean_face's_outermost_atoms_Å": -1.0, "nearest_neighbours_Å": {"Si": [2.01, 2.03, 2.13, 2.17]}, "bader_charge_e": -1.55, "largest_move_of_a_film_atom_Å": 0.51, "strain_energy_of_the_film_without_its_guests_on_the_structures_mesh_eV": 0.91, "wavenumbers_cm-1": "384 518 591"}}, "deep": {"formation_energy_eV": {"from": "BH3 less 3/2 H2, in the gas", "rev-vdW-DF2": -0.74, "RPBE": -0.46, "BEEF-vdW": -0.57, "r²SCAN+rVV10": -0.76, "range": "0.30 eV, 47% of their mean size", "signs": "agree"}, "energy_over_that_on_the_face_eV": {"rev-vdW-DF2": 0.44, "RPBE": 0.46, "BEEF-vdW": 0.44, "r²SCAN+rVV10": 0.41, "range": "0.05 eV, 11% of their mean size", "signs": "agree"}, "in_rev-vdW-DF2": {"depth_Å": 2.71, "height_over_the_clean_face's_outermost_atoms_Å": -3.6, "nearest_neighbours_Å": {"Si": [2.01, 2.03, 2.04, 2.08]}, "bader_charge_e": -1.8, "largest_move_of_a_film_atom_Å": 0.48, "strain_energy_of_the_film_without_its_guests_on_the_structures_mesh_eV": 1.19, "wavenumbers_cm-1": "485 550 645"}}}, "barriers": {"rates": "By transition-state theory for one atom, at kT/h over the highest in free energy of the top and the two states, with no tunnelling or count of equivalent paths. Only that atom vibrates, harmonically and as in rev-vdW-DF2, with modes under 50 cm⁻¹ raised to that. At a top it has the two modes across its own motion.", "°C": [200, 300, 400], "from the face to the shallow state": {"route": "PET-MAD's route has 4 saddles, of which DFT tried the highest 4. DFT tried the tops of 3 routes.", "inward": {"rev-vdW-DF2_zero_point_change_to_the_top_eV": -0.04, "rev-vdW-DF2_prefactor_at_300_°C_per_s": "8.7e+12"}, "outward": {"rev-vdW-DF2_zero_point_change_to_the_top_eV": -0.03, "rev-vdW-DF2_prefactor_at_300_°C_per_s": "8.3e+12"}, "top_in_rev-vdW-DF2": {"height_over_the_clean_face's_outermost_atoms_Å": 0.04, "nearest_neighbours_Å": {"Si": [2.05, 2.08, 2.09], "Nb": [2.32]}, "bader_charge_e": -1.18, "largest_move_of_a_film_atom_Å": 0.79, "strain_energy_of_the_film_without_its_guests_on_the_structures_mesh_eV": 0.52, "wavenumbers_cm-1": "462 524", "it_and_its_neighbours_Å": "B 0.00 0.00 0.04; Si 1.04 -0.61 -1.62; Si 0.83 1.83 -0.51; Si -1.95 0.73 -0.12; Nb -1.43 -1.65 -0.74"}, "minima_on_its_two_sides_in_rev-vdW-DF2": {"outer": {"is": "on the face", "depth_Å": -0.85, "eV_against_the_top_on_the_structures_mesh": -0.18}, "inner": {"is": "on the face", "depth_Å": -0.03, "eV_against_the_top_on_the_structures_mesh": -0.77}}}, "from the shallow state to the deep state": {"route": "PET-MAD's route has 8 saddles, of which DFT tried the highest 4. DFT tried the tops of 2 routes.", "inward": {"no_single_barrier_or_rate": "On PET-MAD the route passes a minimum 0.3 eV under this state, at a depth of -0.6 Å, from which it has to climb 1.7 eV. If it is that deep, it would hold the atom, and the top's height wouldn't give the time that this way takes.", "top_over_this_state_eV": {"rev-vdW-DF2": 1.6, "RPBE": 1.54, "BEEF-vdW": 1.62, "r²SCAN+rVV10": 1.63, "range": "0.09 eV, 6% of their mean size"}}, "outward": {"barrier_eV": {"rev-vdW-DF2": 1.38, "RPBE": 1.27, "BEEF-vdW": 1.36, "r²SCAN+rVV10": 1.41, "range": "0.14 eV, 10% of their mean size"}, "rev-vdW-DF2_zero_point_change_to_the_top_eV": -0.05, "rev-vdW-DF2_prefactor_at_300_°C_per_s": "1.1e+13", "log10_rate_constant_per_s": {"rev-vdW-DF2": [-1.2, 1.4, 3.1], "RPBE": [-0.1, 2.3, 3.9], "BEEF-vdW": [-1.0, 1.5, 3.3], "r²SCAN+rVV10": [-1.6, 1.0, 2.8], "range": [1.5, 1.3, 1.1]}}, "top_in_rev-vdW-DF2": {"depth_Å": 0.27, "height_over_the_clean_face's_outermost_atoms_Å": -1.43, "nearest_neighbours_Å": {"Si": [1.94, 1.96], "Nb": [2.28]}, "bader_charge_e": -1.51, "largest_move_of_a_film_atom_Å": 1.33, "strain_energy_of_the_film_without_its_guests_on_the_structures_mesh_eV": 2.78, "wavenumbers_cm-1": "366 560", "it_and_its_neighbours_Å": "B 0.00 0.00 -1.43; Si -1.05 1.55 -1.92; Si -0.16 -1.64 -0.38; Nb 2.24 -0.41 -1.48"}, "minima_on_its_two_sides_in_rev-vdW-DF2": {"outer": {"is": "on the face", "depth_Å": -0.52, "eV_against_the_top_on_the_structures_mesh": -1.75}, "inner": {"is": "with one of the film's atoms moved by over 1.5 Å", "depth_Å": 0.41, "eV_against_the_top_on_the_structures_mesh": -0.18}}}}, "doubts": ["Some of these results are doubtful; see the notes after them."], "notes_on_the_results": {"doubts": ["The top before the deep state has a minimum on its outer side that lies 0.14 eV under that side's state, so the barrier from there is that much higher."]}, "run_times": ["rev-vdW-DF2 single points on a crystal at several volumes in VASP (9 atoms): 774 s on 16 vCPUs (AMD EPYC).", "RPBE single points on a crystal at several volumes in VASP (9 atoms): 153 s on 16 vCPUs (AMD EPYC).", "BEEF-vdW single points on a crystal at several volumes in VASP (9 atoms): 795 s on 16 vCPUs (AMD EPYC).", "r²SCAN+rVV10 single points on a crystal at several volumes in VASP (9 atoms): 637 s on 16 vCPUs (AMD EPYC).", "a search with the learned potential PET-MAD, 6 runs (76 to 77 atoms): 26 to 5,891 s each on 16 vCPUs (AMD EPYC, Intel Xeon).", "rev-vdW-DF2 relaxation of a slab in VASP, with the learned potential PET-MAD choosing the steps, 13 runs (76 to 77 atoms): 603 to 1,367 s each on 16 vCPUs (AMD EPYC, Intel Xeon).", "rev-vdW-DF2 single point on a slab in VASP, with Bader's charges by critic2, 7 runs (76 to 77 atoms): 550 to 1,060 s each on 16 vCPUs (AMD EPYC, Intel Xeon).", "RPBE, BEEF-vdW and r²SCAN+rVV10 single points on a slab in VASP, 6 runs (76 to 77 atoms): 2,519 to 5,890 s each on 16 vCPUs (AMD EPYC).", "rev-vdW-DF2 test for spin in VASP (76 atoms): 903 s on 16 vCPUs (AMD EPYC).", "rev-vdW-DF2 test for spin, force constants of a guest, and single point without it in VASP, 5 runs (77 atoms): 1,710 to 5,257 s each on 16 vCPUs (AMD EPYC, Intel Xeon).", "rev-vdW-DF2 search for a saddle in VASP, with the learned potential PET-MAD choosing the steps, 11 runs (77 atoms): 719 to 3,201 s each on 16 vCPUs (AMD EPYC).", "rev-vdW-DF2 band between two minima in VASP, with the learned potential PET-MAD choosing the steps, 2 runs (77 atoms): 2,546 to 3,827 s each on 32 vCPUs (AMD EPYC).", "rev-vdW-DF2 relaxations from a saddle's two sides in VASP, with the learned potential PET-MAD choosing the steps, 2 runs (77 atoms): 1,585 to 4,117 s each on 16 vCPUs (AMD EPYC, Intel Xeon).", "rev-vdW-DF2 relaxation of a molecule, and its single points in four functionals, in VASP, 2 runs (2 to 4 atoms): 132 to 462 s each on 16 vCPUs (AMD EPYC)."]}